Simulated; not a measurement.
{"material": "amorphous SiO₂/largely crystalline HfO₂ with an oxide layer of 50% Mo and 50% P", "family": "dipole layers between amorphous silica and largely crystalline hafnia", "design": {"dopant": "Mo", "codopant": "P", "share": 50}, "added_cations_1e14_per_cm2": {"Mo": 3.63, "P": 3.63}, "method": "Learned potentials made this structure. NEP89 quenched the two films, and PET-MAD relaxed them, and then, with every mass set to 25 u, melted the middle of the stack at 5000 K, held it at 3200 K for 4.5 ps, cooled it to 1400 K in 9 ps and then to 100 K, and relaxed it. r²SCAN at 500 eV (PAW, Γ point, dipole correction) then relaxed it for up to 12 steps, towards 0.12 eV/Å. Atoms tagged 0 stayed where the potentials put them, and those tagged 2 moved as one body. The undoped stacks' and crystalline oxides' values were calculated beforehand in the DFT code, with the same PAW files. A threshold shift is the vacuum step of a blank, which is the same stack with a layer of HfO₂, less this stack's. In trials with P alone, no chain of bonds joined the silica to the hafnia in 3 of 16 cells. The shift of such a cell is that of two separate faces with the oxide between them, and not of a bonded gate stack.", "check_against_measurements": "This method missed its check: for six elements, differences between mean shifts were 0.32 V off, where 0.25 was allowed and predicting no change gives 0.44. That supports a large change's direction, and not its size. The other quantities are unchecked. No measured shift was compared for Mo. No measured shift was compared for P.", "limits": "There is no silicon channel, gate metal or fixed charge, and the layer was put at the interface by hand. The potentials have no explicit long-range electrostatics. PET-MAD's energies favour large dipoles more than r²SCAN's do, so it probably exaggerates differences between layers. The slab's free faces can set its gap. The melt's height is fixed by an assumed volume for each oxide, which the added thickness mostly repeats.", "note": "This is one small glass. Its step scatters from glass to glass by 0.6 to 1.2 V, depending on the layer, so only the mean of many is a prediction. A state's shares are as the DFT code divides it among the atoms, and another division would give other shares.", "zero_of_the_shifts": "The blank only adds HfO₂ to HfO₂, which should shift nothing, yet its vacuum step lies 0.26 ± 0.05 V from that of the stack with no layer, for an unknown cause. So the zero of these shifts is unsure by about that much, and those from the blank were mostly more negative than the measured ones.", "threshold_shift_of_all_cells_V": {"mean": -0.335, "standard_error": 0.084, "cells": 124, "mean_from_the_stack_with_no_layer": -0.061}, "r2SCAN": {"vacuum_step_hafnia_less_silica_eV": -1.994, "slab_gap_eV": 1.183, "highest_filled_state_shares": {"Si": 0.01, "O": 0.94, "Hf": 0.01, "Mo": 0.0, "P": 0.04}, "lowest_empty_state_shares": {"Si": 0.0, "O": 0.37, "Hf": 0.04, "Mo": 0.59, "P": 0.0}, "threshold_shift_V": 0.754, "largest_force_left_eV_per_angstrom": 0.115, "dopants": {"Mo": {"effective_coordination_number": 4.36, "oxygen_bond_angstrom": 1.82, "share_of_its_oxygens_on_Si": 0.2, "share_of_its_oxygens_on_Hf": 0.6}, "P": {"effective_coordination_number": 3.91, "oxygen_bond_angstrom": 1.535, "share_of_its_oxygens_on_Si": 0.19, "share_of_its_oxygens_on_Hf": 0.56}}, "Si_O_Si_bridges": 44, "oxygens_on_one_Si": 8, "O_O_bonds": 0}, "structure_from_the_learned_potentials": {"cell_angstrom": [10.5, 10.5, 31.0], "elements": "Si Si O O O O Si Si O Si Si Si O O Si O O O O O Si Si Si O Si Si O O Si Si O Si O O O O O Si Si O O O O O O O O O O O Si O Si O O O Si O O O Si O O O O O O O O Si Si O O O O O Hf Hf Hf O O O Hf O O O O O Hf O Hf O Hf O O O O Hf O O Hf O Hf Hf Hf O O Hf Hf O Hf O O O O O Hf O O O O O Hf Hf Hf O Hf O Hf O O O O O O Hf O O O O O Hf O Hf O O O Mo O P O P O O Mo Mo O O O O O O O O O Mo O O O O P O P O", "tags": "111011101000100000101010100111110001000011100110010010100101111001100101112111111212122221212121122212221112112222121112212121122211112222221121111111111111111111111111111111", "positions_angstrom": [[1.18, 9.77, 12.234], [8.056, 1.106, 9.399], [2.007, 5.77, 9.814], [2.651, 1.291, 7.444], [1.558, 8.934, 13.542], [8.188, 9.764, 12.362], [4.641, 7.734, 12.42], [8.625, 1.405, 6.335], [8.22, 7.046, 12.668], [2.862, 2.906, 7.375], [1.826, 6.92, 8.727], [10.411, 3.842, 6.285], [3.955, 10.13, 15.734], [6.499, 3.457, 7.608], [7.624, 4.631, 7.652], [4.256, 3.054, 6.453], [7.015, 5.874, 6.828], [8.949, 10.359, 5.912], [6.031, 8.52, 12.476], [7.37, 8.236, 5.786], [9.529, 10.333, 11.698], [3.783, 0.12, 7.482], [2.58, 4.311, 10.193], [3.461, 9.398, 6.451], [7.533, 8.327, 11.992], [7.291, 8.768, 8.993], [8.755, 1.414, 7.978], [10.493, 5.671, 12.591], [0.077, 4.128, 12.002], [7.74, 3.923, 10.493], [0.204, 0.546, 12.604], [8.915, 6.898, 16.421], [2.096, 7.242, 5.581], [6.136, 8.044, 8.102], [7.091, 1.838, 5.848], [8.496, 4.716, 13.947], [9.135, 4.276, 7.198], [0.604, 6.722, 6.069], [6.324, 7.329, 6.639], [3.176, 3.6, 8.833], [3.942, 4.337, 11.021], [10.482, 9.013, 11.399], [7.343, 2.413, 10.01], [7.843, 4.937, 9.216], [9.776, 2.42, 5.703], [7.552, 8.042, 10.39], [1.743, 8.352, 9.478], [1.421, 3.504, 6.868], [3.222, 7.095, 7.904], [9.212, 3.92, 11.134], [3.409, 7.758, 6.426], [8.639, 8.682, 8.033], [9.227, 6.129, 13.513], [4.869, 7.239, 5.917], [3.939, 8.101, 10.984], [10.0, 7.893, 5.804], [8.78, 8.806, 6.385], [2.427, 10.151, 11.274], [7.026, 10.352, 9.24], [9.503, 6.92, 14.908], [5.086, 4.616, 12.096], [7.112, 10.317, 15.192], [4.929, 6.156, 12.552], [5.224, 0.85, 7.257], [3.758, 9.966, 8.943], [1.326, 3.697, 11.045], [6.567, 4.38, 11.511], [0.204, 5.249, 5.448], [0.657, 6.54, 7.686], [3.012, 9.144, 10.131], [5.748, 2.313, 6.736], [9.25, 0.711, 10.398], [6.469, 3.78, 19.717], [6.315, 2.473, 21.991], [7.941, 2.482, 25.547], [4.732, 7.562, 17.055], [3.517, 5.857, 16.849], [5.267, 4.043, 21.346], [5.231, 7.892, 21.403], [0.939, 7.645, 20.093], [3.263, 1.964, 18.31], [2.691, 5.987, 25.54], [9.98, 7.846, 21.477], [10.382, 2.485, 25.489], [0.833, 9.819, 18.363], [7.943, 5.981, 25.542], [2.684, 9.486, 25.544], [10.336, 7.738, 23.533], [9.087, 7.734, 25.119], [9.137, 6.007, 21.329], [6.5, 9.482, 24.019], [1.001, 2.628, 21.85], [9.088, 0.731, 25.121], [1.117, 5.753, 21.868], [7.613, 4.229, 23.73], [1.556, 10.255, 15.703], [6.33, 9.443, 21.952], [3.834, 0.733, 25.119], [5.086, 0.732, 23.535], [7.616, 0.73, 23.733], [2.385, 2.634, 19.946], [5.087, 7.731, 23.532], [3.834, 7.735, 25.116], [3.837, 4.234, 25.121], [10.285, 0.744, 21.358], [3.88, 9.645, 21.08], [0.826, 4.268, 19.662], [1.251, 5.987, 24.013], [2.8, 1.198, 16.529], [5.921, 5.97, 21.782], [6.501, 5.981, 24.018], [7.614, 7.733, 23.731], [5.086, 4.232, 23.536], [10.338, 0.733, 23.534], [9.126, 9.587, 21.183], [10.383, 5.986, 25.486], [0.117, 4.375, 17.477], [6.429, 0.836, 19.901], [1.553, 0.806, 20.254], [2.364, 7.737, 23.725], [2.366, 0.736, 23.728], [1.06, 9.462, 21.884], [6.5, 2.479, 24.019], [7.761, 2.156, 19.403], [1.248, 9.486, 24.014], [9.009, 2.505, 21.062], [5.232, 0.679, 21.402], [10.378, 9.486, 25.489], [1.251, 2.485, 24.016], [2.689, 2.486, 25.545], [3.319, 7.096, 21.231], [5.376, 7.98, 19.42], [5.25, 5.08, 17.828], [7.654, 5.797, 16.572], [5.125, 9.482, 25.487], [9.088, 4.23, 25.117], [5.131, 2.482, 25.493], [5.133, 5.986, 25.492], [7.936, 9.482, 25.552], [2.365, 4.235, 23.73], [3.951, 2.276, 21.11], [10.087, 4.244, 21.419], [10.337, 4.231, 23.531], [2.142, 9.393, 20.002], [10.355, 3.169, 13.314], [7.388, 6.374, 19.19], [5.958, 9.631, 17.663], [7.017, 5.105, 18.179], [2.023, 4.554, 17.115], [9.239, 3.375, 14.409], [9.614, 0.984, 19.161], [4.883, 8.628, 18.113], [4.141, 4.862, 15.29], [3.904, 8.24, 13.771], [2.7, 8.974, 15.047], [2.238, 6.047, 20.336], [4.806, 3.573, 13.346], [0.807, 1.724, 17.467], [7.413, 1.291, 17.514], [8.268, 8.322, 16.844], [2.398, 7.498, 15.963], [3.362, 2.478, 15.146], [3.377, 4.558, 20.457], [3.543, 9.339, 18.41], [9.525, 0.061, 16.808], [7.592, 10.161, 16.761], [8.56, 3.852, 18.307], [2.36, 4.257, 13.601], [2.638, 6.493, 18.688], [10.029, 3.809, 15.694], [3.56, 3.802, 14.307], [10.049, 6.25, 17.39], [10.466, 0.497, 17.929], [8.331, 2.249, 14.587]]}, "structure_after_r2SCAN": {"cell_angstrom": [10.5, 10.5, 31.0], "elements": "Si Si O O O O Si Si O Si Si Si O O Si O O O O O Si Si Si O Si Si O O Si Si O Si O O O O O Si Si O O O O O O O O O O O Si O Si O O O Si O O O Si O O O O O O O O Si Si O O O O O Hf Hf Hf O O O Hf O O O O O Hf O Hf O Hf O O O O Hf O O Hf O Hf Hf Hf O O Hf Hf O Hf O O O O O Hf O O O O O Hf Hf Hf O Hf O Hf O O O O O O Hf O O O O O Hf O Hf O O O Mo O P O P O O Mo Mo O O O O O O O O O Mo O O O O P O P O", "tags": "111011101000100000101010100111110001000011100110010010100101111001100101112111111212122221212121122212221112112222121112212121122211112222221121111111111111111111111111111111", "positions_angstrom": [[1.272, 9.799, 12.308], [8.097, 1.074, 9.403], [2.02, 5.77, 9.814], [2.651, 1.291, 7.444], [1.708, 9.045, 13.647], [8.279, 9.768, 12.343], [4.739, 7.763, 12.365], [8.625, 1.405, 6.335], [8.33, 7.075, 12.704], [2.862, 2.906, 7.375], [1.826, 6.92, 8.727], [10.411, 3.842, 6.285], [4.291, 10.168, 15.73], [6.499, 3.457, 7.608], [7.624, 4.631, 7.652], [4.256, 3.054, 6.453], [7.015, 5.874, 6.828], [8.949, 10.359, 5.912], [6.128, 8.537, 12.44], [7.37, 8.236, 5.786], [9.631, 10.31, 11.681], [3.783, 0.12, 7.482], [2.646, 4.335, 10.188], [3.461, 9.398, 6.451], [7.633, 8.329, 11.978], [7.291, 8.768, 8.993], [8.755, 1.414, 7.978], [10.615, 5.7, 12.532], [0.163, 4.148, 11.972], [7.824, 3.919, 10.482], [0.268, 0.58, 12.581], [9.317, 6.93, 16.425], [2.096, 7.242, 5.581], [6.136, 8.044, 8.102], [7.091, 1.838, 5.848], [8.701, 4.786, 14.015], [9.135, 4.276, 7.198], [0.604, 6.722, 6.069], [6.324, 7.329, 6.639], [3.176, 3.6, 8.833], [4.042, 4.4, 10.961], [10.595, 8.976, 11.499], [7.434, 2.395, 10.05], [7.843, 4.937, 9.216], [9.776, 2.42, 5.703], [7.616, 8.032, 10.379], [1.754, 8.346, 9.498], [1.421, 3.504, 6.868], [3.222, 7.095, 7.904], [9.31, 3.932, 11.096], [3.409, 7.758, 6.426], [8.639, 8.682, 8.033], [9.403, 6.19, 13.506], [4.869, 7.239, 5.917], [3.996, 8.115, 10.961], [10.0, 7.893, 5.804], [8.78, 8.806, 6.385], [2.488, 10.152, 11.298], [7.026, 10.352, 9.24], [9.791, 6.989, 14.871], [5.188, 4.661, 12.036], [7.594, 10.305, 15.196], [5.011, 6.189, 12.511], [5.224, 0.85, 7.257], [3.758, 9.966, 8.943], [1.443, 3.692, 11.084], [6.682, 4.415, 11.508], [0.204, 5.249, 5.448], [0.657, 6.54, 7.686], [3.027, 9.147, 10.133], [5.748, 2.313, 6.736], [9.327, 0.617, 10.339], [6.877, 3.75, 19.673], [6.816, 2.478, 21.989], [8.443, 2.48, 25.548], [5.187, 7.602, 17.008], [3.921, 5.937, 16.802], [5.751, 4.029, 21.34], [5.743, 7.876, 21.379], [1.457, 7.653, 20.061], [3.662, 1.956, 18.35], [3.193, 5.984, 25.541], [10.512, 7.84, 21.473], [10.885, 2.482, 25.49], [1.36, 9.931, 18.343], [8.445, 5.978, 25.542], [3.186, 9.483, 25.545], [10.838, 7.735, 23.534], [9.59, 7.731, 25.12], [9.64, 6.014, 21.312], [7.003, 9.479, 24.02], [1.504, 2.657, 21.861], [9.59, 0.728, 25.122], [1.608, 5.802, 21.888], [8.116, 4.226, 23.731], [1.902, 10.43, 15.704], [6.821, 9.433, 21.952], [4.337, 0.73, 25.12], [5.589, 0.729, 23.536], [8.118, 0.727, 23.734], [2.852, 2.652, 19.998], [5.589, 7.728, 23.533], [4.337, 7.732, 25.117], [4.339, 4.231, 25.122], [10.755, 0.742, 21.364], [4.374, 9.637, 21.067], [1.31, 4.308, 19.671], [1.753, 5.984, 24.014], [3.205, 1.247, 16.541], [6.413, 5.957, 21.786], [7.003, 5.978, 24.019], [8.117, 7.731, 23.732], [5.589, 4.23, 23.537], [10.84, 0.73, 23.534], [9.638, 9.568, 21.19], [10.886, 5.983, 25.487], [0.531, 4.378, 17.452], [6.927, 0.825, 19.911], [2.027, 0.814, 20.313], [2.867, 7.735, 23.726], [2.868, 0.734, 23.729], [1.559, 9.433, 21.888], [7.002, 2.476, 24.02], [8.227, 2.168, 19.394], [1.75, 9.484, 24.015], [9.516, 2.514, 21.064], [5.727, 0.667, 21.402], [10.881, 9.484, 25.49], [1.754, 2.483, 24.017], [3.192, 2.483, 25.546], [3.825, 7.077, 21.26], [5.827, 7.982, 19.393], [5.654, 5.097, 17.785], [8.056, 5.845, 16.599], [5.628, 9.479, 25.488], [9.59, 4.228, 25.118], [5.634, 2.479, 25.494], [5.636, 5.983, 25.493], [8.438, 9.48, 25.553], [2.868, 4.233, 23.731], [4.444, 2.265, 21.119], [10.579, 4.256, 21.415], [10.84, 4.229, 23.532], [2.635, 9.426, 19.977], [10.472, 3.202, 13.296], [7.764, 6.347, 19.227], [6.407, 9.66, 17.657], [7.415, 5.104, 18.172], [2.429, 4.644, 17.102], [9.461, 3.458, 14.472], [10.062, 0.965, 19.179], [5.348, 8.642, 18.088], [4.468, 4.962, 15.213], [4.045, 8.288, 13.74], [2.976, 9.058, 15.065], [2.731, 6.063, 20.342], [4.94, 3.602, 13.269], [1.184, 1.84, 17.492], [7.888, 1.306, 17.534], [8.726, 8.353, 16.93], [2.734, 7.607, 16.048], [3.714, 2.572, 15.202], [3.855, 4.564, 20.495], [4.012, 9.346, 18.408], [9.992, 0.079, 16.814], [8.055, 10.173, 16.774], [8.999, 3.876, 18.317], [2.525, 4.293, 13.73], [3.193, 6.493, 18.713], [10.365, 3.9, 15.672], [3.795, 3.872, 14.323], [10.476, 6.263, 17.348], [10.914, 0.556, 17.926], [8.547, 2.366, 14.769]]}, "run_times": ["melt and quench of 2 cells with the learned potential PET-MAD, 64 runs (174 atoms): 2,265 to 5,448 s each on 4 vCPUs (AMD EPYC, Intel Xeon).", "r²SCAN relaxation, 127 runs (174 atoms): 117 to 1,138 s each on 16 vCPUs (AMD EPYC, Intel Xeon).", "HSE06 single point, 4 runs (174 atoms): 547 to 857 s each on 16 vCPUs (AMD EPYC)."]}